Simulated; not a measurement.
{"film": "amorphous In–Zn oxide (In:Zn = 2:1)", "defect": "one added H", "method": "Plane-wave PAW DFT in VASP 6.6.1, with the potentials In_d, Ga_d_GW, Zn, O and H, at 450 eV, in a periodic amorphous cell of about 72 metal atoms, made self-consistent at the one k-point (¼, ¼, ¼). Each run begins with a rough one in PBEsol, which in a charged cell gives a BRMIX warning, as it starts from neutral atoms. Every run is a single point at a structure that r²SCAN relaxed in our DFT code, in a cell that a learned potential had quenched. A defect's structure is a minimum from a search about one site. It needn't be the lowest there, nor its charge the stable one. The cell has one defect for about 100 O, and a uniform background cancels any charge. Its O are matched to the perfect film's by the least movement, which also names any vacant site, and a distance from the defect is from the nearest of that site and its H. r²SCAN and LAK are meta-GGAs, and HSE06 is a screened hybrid. A shift is a core electron's binding energy, as XPS sees it, less its element's mean in the perfect cell. An initial-state shift has no hole, and is that of the depth of r²SCAN's 1s level, for the metals too. A shift with the hole comes from the cost in total energy of taking an electron from one atom's O 1s, In 3d, Ga 2p or Zn 2p shell and out of the cell, while the valence electrons relax, without spin, and the atoms and the other core electrons are held. That cost less the 1s level's depth is set against its mean over eight O, or two atoms of that metal, drawn at random from the perfect cell, and the difference is added to the initial-state shift. A defect's cell is aligned with the perfect one on the levels of the half of the atoms that lie furthest from the defect. The atoms described are any hydroxyl's O, the nearest metal to any H on metal and, where electrons are trapped, the nearby metal or pair of metals whose spheres gain most s electrons in r²SCAN. Beside an H, those must also match the metals that hold the electrons in our DFT code. If that leaves no O or no metal, the most changed one is added, which is that within 4 Å whose 1s level the defect moves most, up or down. In, Ga and Zn count as bonded to O within 2.65, 2.35 and 2.5 Å, and to H within 2.45, 2.2 and 2.25, and H to O within 1.3.", "film's_making": "The film is modelled by 8 cubic, periodic and stoichiometric cells of 168 atoms, with no surface and no hydrogen of their own. A learned potential cooled each from a melt, at 30 K/ps from 1,900 to 700 K, at no pressure. Most compositions were cooled more slowly, but those like this one then tend to crystallise. r²SCAN relaxed the cells to zero pressure, though a cube keeps a shear stress of about 1 GPa, and aged them: it put a vacancy (neutral, and +2) or a proton at each O, or a hydride beside each metal atom, relaxed, undid that and relaxed again, and kept any form that was over 0.04 eV lower with no O–O or metal–metal bond. A wider search can still find lower ones. A sputtered or ALD film isn't made so, and its structure may differ.", "known_errors": "An initial-state shift can have the wrong sign beside a defect: in our first 450 or so defects, r²SCAN's hole added 0.4 to 1.0 eV at a hydroxyl, and took 0.3 to 1.0 eV from a metal with trapped electrons, 0.2 ± 0.1 from a hydride's metal and 0.1 ± 0.2 from an O beside a vacancy. Beside a charged defect that was alone, with no free carriers, the shifts would be roughly 0.2 eV higher for each positive charge and lower for each negative one, which can be 100% of them, and that isn't added. The few drawn atoms leave the zero of the shifts with a hole unsure by about 0.04 eV, or 8% of a shift of 0.5 eV. In five defects' cells, a cutoff of 600 eV or four k-points moved r²SCAN's shifts by at most 0.01 eV, or 2% of their mean size. Between gases, such shifts were within about 5% of those of PySCF with all electrons, though each metal had only two or three gases. No larger cell was tried, and no second code has repeated a film.", "lab_check": "Against hydroxyls' measured O 1s shifts in eight crystalline hydroxides and oxyhydroxides, r²SCAN's were 14% (0.16 eV) off on average, mostly too small, which passes our bar of 25%. LAK's and HSE06's were 12% off. In amorphous InGaZnO₄, ZnGa₂O₄ and ZnAl₂O₄, seven separations of O 1s from a metal's line, less the same in that metal's own oxide, were 92% (0.23 eV) off in r²SCAN, which misses that bar, though the sources themselves scatter by 0.1 to 0.3 eV. The shifts of metal–metal bonds in GaSe and InSe had the right sign and were 33% too small, but are too few for a test. No shift at a vacancy or a hydride was checked.", "series": "XPS shifts: added H atoms in amorphous In–Zn oxide (In:Zn = 2:1)", "cell": {"name": "cell 5, site 156", "atoms_with_no_defect": "In48 Zn24 O96", "side_Å": 12.98, "film's_density_g/cm³": 6.48}, "charge": "−1", "hydrogen_is": "a hydroxyl", "atoms_within_4_Å_of_the_defect_or_described_below,_by_their_numbers_in_this_cell,_xyz_in_Å": "H 168: 0.00 0.00 0.00; O 133: -0.76 -0.59 0.19; O 158: 1.09 1.16 0.71; O 117: 1.07 -0.34 -2.16; In 21: 0.08 0.22 2.43; In 8: -1.93 -0.30 -1.51; In 31: 2.46 0.33 -0.63; Zn 49: -0.48 -2.53 0.45; O 113: -1.77 1.85 -0.76; In 1: -0.43 2.86 0.58; O 163: 0.37 -1.95 2.21; O 92: -1.45 1.71 2.07; Zn 68: -3.14 1.13 0.87; O 156: 3.18 -1.44 0.07; O 166: 0.10 -3.44 -1.16; O 82: -2.30 -2.68 1.04; O 127: -1.53 -1.95 -2.74; O 87: -3.74 -0.08 -0.59; Zn 71: 2.62 2.04 1.88; In 4: 0.88 -2.23 -3.02; In 6: 0.52 0.77 -3.97; In 46: 1.43 3.13 -2.73", "about_this_form": ["This form is a minimum in r²SCAN, but not in HSE06. Relaxing it in HSE06 in our DFT code led to another structure, with a move of 0.9 Å and a formation energy about 0.2 eV lower. All values here, HSE06's included, are at r²SCAN's structure.", "In r²SCAN this form's highest filled level lies over the conduction edge or within 0.3 eV of it, so in a larger cell the band may take its electrons.", "Its H is bonded as at charge +1, and metals nearby trap the two further electrons. Except in Ga-rich films with no In, such forms nearly always lie over their site's form at +1 in HSE06, even with the Fermi level at the conduction edge.", "The film doesn't go back once this defect is undone, so its changes include a lasting rearrangement."], "atoms": [{"line": "O 1s of atom 133", "is": "a hydroxyl's O", "neighbours_(and_how_many_O_each_metal_has)": "Zn at 1.98 Å (4 O), In at 2.09 Å (5 O), In at 2.52 Å (6 O); H at 0.977 Å", "from_the_defect_Å": 0.98, "in_the_perfect_film": "Zn at 1.95 Å (4 O), In at 2.12 Å (6 O), In at 2.22 Å (5 O), In at 2.26 Å (6 O)", "moved_from_there_Å": 0.57, "initial-state_shift_in_r²SCAN_eV": 0.53, "of_which_the_change_from_the_perfect_film_eV": 0.9, "shift_with_the_hole_eV": {"r²SCAN": 1.34, "LAK": 1.46, "HSE06": 1.33}}, {"line": "In 3d of atom 6", "is": "a metal with a share of the trapped electrons", "neighbours": "O at 2.13, 2.15, 2.18 and 2.20 Å; nearest metal In at 2.81 Å", "from_the_defect_Å": 4.08, "in_the_perfect_film": "O at 2.10, 2.14, 2.15, 2.16, 2.18 and 2.54 Å; nearest metal In at 3.09 Å", "moved_from_there_Å": 0.33, "s_electrons_gained_in_r²SCAN": 0.1, "initial-state_shift_in_r²SCAN_eV": 0.38, "of_which_the_change_from_the_perfect_film_eV": 0.47, "shift_with_the_hole_eV": {"r²SCAN": -0.49, "LAK": -0.58, "HSE06": -0.72}}, {"line": "In 3d of atom 46", "is": "a metal with a share of the trapped electrons", "neighbours": "O at 2.12, 2.14, 2.21, 2.21 and 2.38 Å; nearest metal In at 2.81 Å", "from_the_defect_Å": 4.39, "in_the_perfect_film": "O at 2.03, 2.05, 2.13, 2.14 and 2.41 Å; nearest metal In at 3.09 Å", "moved_from_there_Å": 0.24, "s_electrons_gained_in_r²SCAN": 0.05, "initial-state_shift_in_r²SCAN_eV": 0.23, "of_which_the_change_from_the_perfect_film_eV": 0.12, "shift_with_the_hole_eV": {"r²SCAN": -0.57, "LAK": -0.67, "HSE06": -0.79}}], "other_atoms_within_4_Å": {"columns": "the atom (and its neighbours), its distance from the defect in Å, its initial-state shift in r²SCAN, and the change in that from the perfect film, in eV", "rows": ["O 158 (In3Zn) 1.74 0.07 0.24", "O 117 (In3, was In4) 2.44 0.13 -0.29", "In 21 (6 O) 2.44 0.25 0.11", "In 8 (5 O, was 6 O) 2.47 -0.05 0.16", "In 31 (5 O) 2.56 0.07 0.08", "Zn 49 (4 O) 2.61 0.20 0.40", "O 113 (In3Zn) 2.68 0.03 0.32", "In 1 (6 O) 2.95 -0.22 0.21", "O 163 (In3Zn) 2.97 0.56 0.35", "O 92 (In3Zn) 3.05 -0.21 0.00", "Zn 68 (5 O) 3.45 -0.50 0.13", "O 156 (In4) 3.50 0.17 0.15", "O 166 (In2Zn2) 3.63 0.43 0.20", "O 82 (InZn2) 3.68 -0.21 0.06", "O 127 (In3Zn) 3.70 -0.18 0.09", "O 87 (In2Zn) 3.79 -0.53 0.16", "Zn 71 (5 O) 3.82 -0.08 -0.08", "In 4 (6 O) 3.86 0.24 -0.12"]}, "initial-state_shifts_in_r²SCAN_of_the_cell's_95_O_other_than_a_hydroxyl's": {"mean_change_from_the_perfect_film_of_the_10_within_4_Å_eV": 0.13, "greatest_eV": {"here": 0.61, "at_the_same_sites_in_the_perfect_film": 0.73}, "number_over_+0.8_eV": {"here": 0, "at_the_same_sites_in_the_perfect_film": 0}}, "rough_addition_to_the_shifts_beside_the_defect_if_it_were_alone,_with_no_background_or_free_carriers,_as_a_point_charge_in_the_film's_calculated_static_permittivity_eV": -0.19, "mean_seconds_for_one_hole_on_16_vCPUs,_with_the_last_two_starting_from_r²SCAN's_orbitals": {"the start in PBEsol": 262, "r²SCAN": 519, "LAK": 666, "HSE06": 2354}, "run_times": ["r²SCAN ground state, with core levels and field gradients, in VASP, 2 runs (168 to 169 atoms): 651 to 785 s each on 16 vCPUs (AMD EPYC).", "single points with a core hole in r²SCAN, then LAK, then HSE06, in VASP, 3 runs (169 atoms): 3,194 to 4,339 s each on 16 vCPUs (AMD EPYC).", "LAK ground state, with core levels and field gradients, in VASP (169 atoms): 928 s on 16 vCPUs (Intel Xeon).", "HSE06 ground state, with core levels and field gradients, in VASP (169 atoms): 2,127 s on 16 vCPUs (Intel Xeon)."]}